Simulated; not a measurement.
{"formula": "La3Mg", "space_group": "C2/m", "property": "orbital make-up of the electronic states", "method": {"name": "r²SCAN, with Löwdin's projections of the states", "program": "our DFT code", "known_error": "In our tests on 61 crystals, our DFT code and VASP agreed within 0.05 eV on a centre and 1 point on a share nine times in ten, but another choice of orbitals often changes a share by 10 to 60% of itself, and typically moves a centre by 0.1 eV, or by 0.3 for an early metal's d and 0.7 for a metal's p."}, "notes": ["Our DFT code projects the states on free atoms' orbitals, made orthogonal by Löwdin's method, and our own script averages over energy, so counts and shares are approximate.", "A shell's centre is the mean energy of the middle 80% of its filled states, over all its element's atoms, and its marks are the means around their 10% and 90% points. Its count includes its share of the bonds, so a formally empty shell has one too.", "Energies are from the Fermi level, and states are counted down to −12 eV, or −17 for La 5d. A shell may have gaps between its marks, so its centre is a mean and needn't be a level. Weight in a distant band can pull a mark far out, and the centre too.", "Densities of states are of both spins, and are converged to about 5%, except beside narrow peaks and in dips. Those at the Fermi level are averaged over about 0.1 eV, so beside a steep edge they take in its tail.", "The rest of the states lies in shells that aren't named, such as most elements' outer s, or in no orbital, as between the atoms. Most metals' empty p shells aren't projected on, so their neighbours' counts and shares take in part of that weight.", "The d shell of La is wide enough to take in part of the neighbours' states, so its weight in the filled states and at the Fermi level can be too high.", "The f shell of La is empty in the free atom, so its count is mixed in from other states, and its weight in the filled states and at the Fermi level depends much on the projection."], "caution": "The crystal's structure or ground state is in some doubt; see the notes after the results.", "values": {"filled_shells": {"La 5d": {"electrons_per_atom": 2.5, "centre_eV": -0.91, "lower_mark_eV": -2.2, "upper_mark_eV": -0.2}, "La 4f": {"electrons_per_atom": 0.1, "centre_eV": -0.56, "lower_mark_eV": -1.5, "upper_mark_eV": -0.1}}, "states_at_the_fermi_level_per_eV_per_atom": 0.99, "mean_states_per_eV_per_atom_in_ranges_from_the_fermi_level": {"−1.5 to 0 eV": 1.31, "−0.3 to 0 eV": 1.16, "0 to 0.3 eV": 1.03, "0 to 1.5 eV": 1.48}, "shares_at_the_fermi_level_percent": {"La 5d": 78, "La 4f": 9, "the rest": 14}, "states_at_the_fermi_level_per_eV_per_atom_of_its_element": {"La 5d": 1.02, "La 4f": 0.11}}, "structure": {"cell": {"a": 12.113, "b": 3.772, "c": 6.067, "beta": 103.45}, "sites": [["La", "2a", 0, 0, 0], ["La", "4i", 0.2413, 0, 0.7333], ["Mg", "2d", 0, 0.5, 0.5]], "relaxed_in": "r²SCAN", "starting_structure": "a calculated one from the Alexandria database"}, "ground_state": {"method": "r²SCAN", "program": "our DFT code", "energy_above_hull_meV_per_atom": 42, "magnetic_order": "none"}, "notes_on_the_results": {"notes": ["Within 1.5 eV of the Fermi level the density of states, per eV and atom and averaged over about 0.1 eV, is highest (2.00) at the upper end of that range. Within 1.5 eV of the Fermi level it is lowest (0.97) at +0.10 eV.", "The remaining notes are on the crystal's structure and ground state.", "Started from a learned potential's guess instead, DFT relaxes the crystal into another form, with space group Immm and 34.81 Å³ per atom, which is 6 meV per atom lower.", "Another structure of this formula, one built by analogy with a form of Tb₃Mg, in space group P4/mmm, lies 37 meV per atom below the crystal."]}, "run_times": {"this_property": ["Our DFT code, r²SCAN single point with density of states (4 atoms, 600 k-points, 3,564-point k-mesh for the density of states): 31 s on 16 vCPUs (Intel Xeon)."]}}